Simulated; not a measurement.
{"formula": "Li3ScIn2O6", "space_group": "C2/m", "property": "effective masses", "method": {"name": "r²SCAN without spin–orbit coupling or phonons, as the bare bands' conductivity masses, averaged over each edge's carriers at 300 K", "program": "The DFT code and BoltzTraP2 26.3.1", "known_error": "In our tests against HSE06 with spin–orbit coupling, r²SCAN's mean masses were 8% off for the electrons of 12 semiconductors and 13% off for the holes of nine, which were mostly too light."}, "notes": ["A carrier's mass is the harmonic mean over directions.", "The distance to the next band is the least at one k-point, among the states within 0.1 eV of the edge.", "Coordinates of k are in the reciprocal axes of the conventional cell.", "The remaining notes are on the crystal's structure and ground state.", "The gap in r²SCAN is typically 20 to 30% too narrow, by our tests."], "caution": "Some of these results are doubtful; see the notes after them.", "values": {"electron_mass_mₑ": 0.45, "electron_masses_by_direction_mₑ": {"at 4° from the normal to the ab plane": 0.68, "across that direction": 0.39}, "electron_density_of_states_mass_mₑ": 0.46, "effective_density_of_conduction_states_at_300_K_per_cm3": 7.7e+18, "conduction_bottom_at": "Γ", "distance_to_the_next_conduction_band_eV": 2.03, "hole_mass_mₑ": 1.8, "hole_masses_by_direction_mₑ": {"at 5° from [101]": 1.1, "along b": 2.4, "at 4° from [10−1]": 3.0}, "hole_density_of_states_mass_mₑ": 4.2, "effective_density_of_valence_states_at_300_K_per_cm3": 2.2e+20, "valence_top_at": "zone-boundary point k = (0, 1, 0)", "distance_to_the_next_valence_band_eV": 0.01}, "structure": {"cell": {"a": 5.445, "b": 9.437, "c": 5.293, "beta": 109.99}, "sites": [["Li", "2a", 0, 0, 0], ["Li", "4g", 0, 0.3368, 0], ["Sc", "2d", 0, 0.5, 0.5], ["In", "4h", 0, 0.1669, 0.5], ["O", "4i", 0.2535, 0, 0.7368], ["O", "8j", 0.2415, 0.3374, 0.7376]], "relaxed_in": "r²SCAN", "starting_structure": "a calculated one from the Alexandria database"}, "ground_state": {"method": "r²SCAN", "program": "dft", "energy_above_hull_meV_per_atom": 49, "magnetic_order": "none"}, "notes_on_the_results": {"notes": ["HSE06 puts the valence top near k = (0.44, 0, 0.35), so the holes' masses may differ from these."]}, "run_times": {"this_property": ["r²SCAN single point with band energies, 5 runs (12 atoms, 80 k-points): from 6 s (bands at 320 k-points) to 17 s (bands at 262 k-points) on 16 vCPUs (Intel Xeon), summing to 60 s.", "r²SCAN single point with band energies (12 atoms, 80 k-points, bands at 1 k-point): 10 s on 4 vCPUs (Intel Xeon).", "BoltzTraP2, band interpolation and Boltzmann transport (12 atoms, 6 bands, 670 irreducible k-points): 14 s on 4 vCPUs (AMD EPYC).", "Together these used 18 vCPU-minutes."]}}